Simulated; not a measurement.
{"formula": "Rb4MgF6", "space_group": "R-3c", "property": "Bader charges", "method": {"name": "r²SCAN, with Bader's analysis of the density", "program": "our DFT code", "known_error": "In our tests on over 100 crystals, our DFT code's and VASP's mean charges of an element differed by 0.01 e in the median, and by about 0.3 e at most, in perchlorates, where our DFT code's match a calculation with all the electrons."}, "notes": ["A Bader charge is not an oxidation state: in a salt it's usually smaller, and in an alloy it also counts how the atoms share the space.", "Our own script averages the atoms' charges, and gives any maximum of the density on a bond between two like atoms of a non-metal or metalloid to those atoms.", "The remaining notes are on the crystal's structure and ground state.", "The gap of a halide in r²SCAN is typically 25 to 35% too narrow, by our tests."], "values": {"mean_charges_e": {"Rb": 0.89, "Mg": 1.78, "F": -0.89}, "mean_basin_volumes_Å3": {"Rb": 25.5, "Mg": 4.6, "F": 16.2}}, "structure": {"cell": {"a": 10.404, "c": 13.243}, "sites": [["Rb", "6a", 0, 0, 0.25], ["Rb", "18e", 0.3623, 0, 0.25], ["Mg", "6b", 0, 0, 0], ["F", "36f", 0.0187, 0.1674, 0.4114]], "relaxed_in": "r²SCAN", "starting_structure": "a calculated one from the Alexandria database"}, "ground_state": {"method": "r²SCAN", "program": "our DFT code", "energy_above_hull_meV_per_atom": 27, "magnetic_order": "none"}, "run_times": {"this_property": ["Our DFT code, r²SCAN single point with Bader charges (22 atoms, 108 k-points): 34 s on 4 vCPUs (Intel Xeon)."]}}